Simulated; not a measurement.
{"formula": "PrLuSe3", "space_group": "Cmcm", "property": "the gap in a hybrid made for molecules, with unscreened exchange at long range", "method": {"name": "a long-range corrected hybrid, starting from the crystal as relaxed in r²SCAN+rVV10", "program": "dft", "settings": {"hybrid": "CAM-B3LYP"}, "run_in": "CAM-B3LYP", "as_run": ["The DFT code calculated the crystal as relaxed in r²SCAN+rVV10, with no atom moved, in CAM-B3LYP, which has 19% exact exchange at short range and 65% at long range, with parameters fitted to molecules."], "in_general": "CAM-B3LYP (Yanai et al., 2004) and LC-ωPBE (Vydrov and Scuseria, 2006) lack a crystal's screening. Spin–orbit coupling and zero-point motion are left out. Allowing for those, in our tests CAM-B3LYP's gaps were 1 to 3 eV too wide in semiconductors and main-group oxides, and LC-ωPBE's 4 to 5, reaching 5 and 7 with partly filled d shells. CAM-B3LYP was within about 1 eV in alkali halides and alkaline-earth fluorides. The DFT code gives the levels and the moments. Our own scripts find the band edges, taking levels between the k-mesh's points from a like hybrid of shorter range.", "caveats": ["The 4f electrons of Pr are held in the core, so these bands lack their levels, some of which may really lie inside a gap.", "Our PAW files hold the 4f electrons of Pr in the core, as those of a trivalent ion, so its 4f moments and levels are left out unless a method treats that shell by name."]}, "notes": ["The DFT code calculated the crystal as relaxed in r²SCAN+rVV10, with no atom moved, in CAM-B3LYP, which has 19% exact exchange at short range and 65% at long range, with parameters fitted to molecules.", "The 4f electrons of Pr are held in the core, so these bands lack their levels, some of which may really lie inside a gap."], "structure": {"cell": {"a": 4.02, "b": 13.026, "c": 9.926}, "sites": [["Pr", "4c", 0, 0.2522, 0.25], ["Lu", "4a", 0, 0, 0], ["Se", "4c", 0, 0.9163, 0.25], ["Se", "8f", 0, 0.3573, 0.5613]], "relaxed_in": "r²SCAN+rVV10", "starting_structure": "a measured one from the Crystallography Open Database"}, "values": {"band_gap_by_CAM-B3LYP_in_eV": 3.7}, "notes_on_the_results": {"notes": ["Band gap (CAM-B3LYP): 3.70 eV, indirect, from Γ to the zone-boundary point k = (0, 1, 0). The least direct gap is 4.23 eV, at a point near k = (0, 0.67, 0). r²SCAN+rVV10's own gap is 0.69 eV, and its least direct gap is 1.16 eV. Here k is in the reciprocal axes of the conventional cell."]}, "run_times": {"this_calculation": ["CAM-B3LYP single point (10 atoms, 81 k-points): 81 s on 16 vCPUs (AMD EPYC).", "The DFT code, double-range-separated hybrid single point with band energies (10 atoms, 81 k-points, bands at 3 k-points): 3.0 min on 16 vCPUs (AMD EPYC).", "Together these used 70 vCPU-minutes."]}}